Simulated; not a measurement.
{"formula": "Zr2Zn7", "space_group": "R-3m", "property": "orbital make-up of the electronic states", "method": {"name": "r²SCAN, with Löwdin's projections of the states", "program": "our DFT code", "known_error": "In our tests on 61 crystals, our DFT code and VASP agreed within 0.05 eV on a centre and 1 point on a share nine times in ten, but another choice of orbitals often changes a share by 10 to 60% of itself, and typically moves a centre by 0.1 eV, or by 0.3 for an early metal's d and 0.7 for a metal's p."}, "notes": ["Our DFT code projects the states on free atoms' orbitals, made orthogonal by Löwdin's method, and our own script averages over energy, so counts and shares are approximate.", "A shell's centre is the mean energy of the middle 80% of its filled states, over all its element's atoms, and its marks are the means around their 10% and 90% points. Its count includes its share of the bonds, so a formally empty shell has one too.", "In our tests against measurement (in arXiv:1505.05245 and arXiv:2007.11150), r²SCAN put the d states of Zn and Cd 1.6 to 3.2 eV too high.", "Energies are from the Fermi level, and states are counted down to −17 eV. A shell may have gaps between its marks, so its centre is a mean and needn't be a level. Weight in a distant band can pull a mark far out, and the centre too.", "Densities of states are of both spins, and are converged to about 5%, except beside narrow peaks and in dips. Those at the Fermi level are averaged over about 0.1 eV, so beside a steep edge they take in its tail.", "The rest of the states lies in shells that aren't named, such as most elements' outer s, or in no orbital, as between the atoms. Most metals' empty p shells aren't projected on, so their neighbours' counts and shares take in part of that weight.", "The remaining notes are on the crystal's structure and ground state.", "r²SCAN can give a metal moments that are too large, or that the real one lacks, and can choose the wrong order."], "caution": "The crystal's structure or ground state is in some doubt; see the notes after the results.", "structure": {"cell": {"a": 5.171, "c": 36.687}, "sites": [["Zr", "6c", 0, 0, 0.3498], ["Zr", "6c", 0, 0, 0.4479], ["Zn", "3a", 0, 0, 0], ["Zn", "6c", 0, 0, 0.1106], ["Zn", "6c", 0, 0, 0.2216], ["Zn", "9d", 0.5, 0, 0.5], ["Zn", "18h", 0.1637, 0.8363, 0.7222]], "relaxed_in": "r²SCAN", "starting_structure": "a calculated one from the Alexandria database"}, "values": {"filled_shells": {"Zr 4d": {"electrons_per_atom": 3.6, "centre_eV": -1.62, "lower_mark_eV": -5.6, "upper_mark_eV": -0.2}, "Zn 3d": {"electrons_per_atom": 10.0, "centre_eV": -7.63, "lower_mark_eV": -8.4, "upper_mark_eV": -7.0}}, "states_at_the_fermi_level_per_eV_per_atom": 0.49, "mean_states_per_eV_per_atom_in_ranges_from_the_fermi_level": {"−1.5 to 0 eV": 0.53, "−0.3 to 0 eV": 0.53, "0 to 0.3 eV": 0.46, "0 to 1.5 eV": 0.33}, "shares_at_the_fermi_level_percent": {"Zr 4d": 69, "Zn 3d": 2, "the rest": 29}, "states_at_the_fermi_level_per_eV_per_atom_of_its_element": {"Zr 4d": 1.51, "Zn 3d": 0.013}}, "ground_state": {"method": "r²SCAN", "program": "our DFT code", "energy_above_hull_meV_per_atom": 35, "magnetic_order": "antiferromagnetic", "kind_of_order_is_decided_in_this_method": false}, "notes_on_the_results": {"notes": ["Within 1.5 eV of the Fermi level the density of states, per eV and atom and averaged over about 0.1 eV, is highest (0.60) at −0.70 eV. It stays above half of that from −2.83 to +0.42 eV, which reaches beyond those 1.5 eV. Within 1.5 eV of the Fermi level it is lowest (0.24) at +0.55 eV.", "The remaining notes are on the crystal's structure and ground state.", "The magnetic order is undecided, since the lowest states are too close to rank with confidence."]}, "run_times": {"this_property": ["Our DFT code, r²SCAN single point with density of states (36 atoms, 8×8×8 k-mesh, 15×15×15 k-mesh for the density of states, spin-polarised): 9.4 min on 16 vCPUs (AMD EPYC)."]}}